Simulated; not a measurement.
{"fragment": "CH3", "formula": "CH3", "covered_by": "F*, 21 in the cell, or 15.4 a nm²", "face": "C54-TiSi₂(111)", "about": "Part of a network of reactions for the thermal atomic layer deposition of TiSi2 on itself. The slab was cut from the crystal at rev-vdW-DF2's lattice (a = 4.805, b = 8.267, c = 8.541 Å), and is 6.9 Å thick, with its lowest 42% of atoms held and Si outermost. In rev-vdW-DF2 it had the lowest surface energy of 26 endings of 9 low-index faces that aren't polar, each in its smallest cell, at chemical potentials midway between those of the film's equilibria with its two neighbouring solids. In rev-vdW-DF2's tests of this slab with Cl, CO and an adatom, a finer k-mesh than the energies' moved an energy of adsorption by up to 0.01 eV (1.1%), a wider cell (where the site was the same) by 0.006 eV (0.5%), and more held layers by 0.04 eV (3.5%), where the percentages are of those energies' mean size. The film is taken to be this form of the crystal, though it may grow in another, or be amorphous.", "method": "Plane-wave PAW DFT in our DFT code. rev-vdW-DF2 made the structures and vibrations, from starts that learned potentials proposed, and r²SCAN+rVV10, optB88-vdW and RPBE are single points on those structures. optB88-vdW is close kin to rev-vdW-DF2, so their agreement shows little. RPBE has no dispersion, so it binds large fragments too weakly, to the slab and to each other. A star marks what is adsorbed. Energies are electronic, with no zero-point energy unless they say so. PET-MAD ran with D3 dispersion. The slab is Ti24Si48, with its lowest 30 atoms held, in a cell of 1.36 nm² by 22.5 Å, with a dipole correction. Its k-mesh is 2×2 shifted for structures and 3×3 for energies, which are extrapolated from a Gaussian smearing of 0.2 eV. Each energy had a search for lower electronic states. rev-vdW-DF2's also tested for a magnet, and the other methods have spin only where it found one. In a bond or a structure the slab's atoms are marked (s) and the layer's (l), and z is from the slab's highest atom under the layer alone. Atoms count as bonded within 1.22 times the sum of their covalent radii plus 0.1 Å, and hollows of different stacking aren't told apart. Wavenumbers are with the slab held still, so by the reduced mass the stretch of a bond to one of its atoms is too low, by up to about half where that atom is much the lighter. The layer is held still too, so the stretch of a heavy atom's bond to one of its light atoms can be several times too low. The layer's copies are spectators, and whatever the equation names is added to them. Every structure has that same count, which stay whole on the slab but are arranged anew, and its energy is taken against the layer alone, as its own search arranged it, which needn't be the lowest way. What is added can squeeze the spectators into the rest of a small cell, which can cost more than on a wide face at this coverage. Only a metal atom that is added, bare or in a complex, may bond to spectators, and not if one of its ligands is their like. Any other bond to one counts as another species, and so as another step. Whether such a layer would form, or last at a process's temperature, isn't tested here.", "the_layer_alone_in_rev-vdW-DF2": {"copies_by_their_bonds": {"F to 1 Si and 1 Ti": 11, "F to 1 Si": 9, "F to 2 Ti": 1}, "it_rebuilds_the_face": "It moves atoms of the slab by up to about 1.7 Å."}, "known_errors": ["Against 9 binding energies of H, O and small molecules on Ru, Rh and Ir, derived from measurements, the mean absolute error was 0.33 eV (29% of the mean size) in rev-vdW-DF2, 0.49 (43%) in r²SCAN+rVV10, 0.33 (29%) in optB88-vdW and 0.29 (25%) in RPBE. In rev-vdW-DF2, all of them were too strong. RPBE's error is mostly that of NH₃ and two alkanes, which it binds too weakly or not at all. In rev-vdW-DF2, 7 differences between them of over 0.2 eV (0.61 on average) were 25% off, and 100% had the right sign. So rev-vdW-DF2 missed our pass mark (0.2 eV and 25%, with differences under 50% off and 85% right in sign). Trends between faces are barely tested. No measured case had a halogen, a precursor or a large ligand, or was on Mo or a compound.", "That check is of clean faces. Among spectators only two values were checked, water's binding among O on Ru and CO's barrier to burning among O on Rh (with 0.44 of a layer, against the measured 0.5), and the mean absolute error was 0.18 eV (20% of the mean size) in rev-vdW-DF2, 0.33 (37%) in r²SCAN+rVV10, 0.18 (21%) in optB88-vdW and 0.27 (30%) in RPBE. These are too few for a pass.", "A lower arrangement may exist. A fragment that is no step's reactant has seldom had such a start.", "Of 161 random states and tops on covered faces, a search twice as long from another seed found one lower by over 0.1 eV for 29 (18%), by 1.12 eV at most, and only a higher one for 25. It found one for 1 of the 2 that had none.", "In 14 random cases with no spin in the narrower cells, VASP's r²SCAN+rVV10 gave the saddles' heights over their two ends within 0.008 eV of this program's on average (1.0% of their mean size), and 0.04 eV at worst."], "search": "The learned potential PET-MAD relaxed 124 starts, and then 160 changes to the lowest. Some were set aside, as one of the slab's atoms left its site (15 starts); a spectator rose out of contact with the slab (2 starts). Another learned potential relaxed the lowest again. DFT relaxed 4 of the proposed structures.", "reaction": "CH3(g) → CH3*", "its_energy_eV": {"covered": {"r²SCAN+rVV10": -3.26, "optB88-vdW": -3.0, "RPBE": -2.26, "signs": "agree"}, "clean": {"rev-vdW-DF2": -2.18, "r²SCAN+rVV10": -2.09, "optB88-vdW": -2.11, "RPBE": -1.72}}, "rise_from_the_clean_face_eV": {"r²SCAN+rVV10": -1.18, "RPBE": -0.54, "signs": "agree"}, "in_rev-vdW-DF2": {"bonded": "C to 1 Si", "bonded_on_the_clean_face": "C to 1 Si", "bonds_to_the_slab_Å": {"C1–Si(s)": [1.85]}, "own_bonds_Å": {"C1–H2": 1.1, "C1–H3": 1.1, "C1–H4": 1.1}, "bader_charge_e": -0.57, "bader_charges_e": {"C1": -0.75, "H2": 0.06, "H3": 0.07, "H4": 0.06}, "work_function_eV": {"the_layer_alone": 6.3, "with_it": 5.67}, "to_the_nearest_spectators_Å": ["C1–F(l) 2.77", "C1–F(l) 2.88", "C1–F(l) 2.91"], "structure_Å": "C1 0.00 0.00 1.86; H2 0.91 0.30 2.40; H3 -0.82 0.68 2.13; H4 -0.27 -1.03 2.14; Si(s) 0.34 0.03 0.04; F(l) 1.02 -1.46 -0.27; F(l) -0.10 2.62 0.66; F(l) 1.71 0.92 -0.31"}, "notes_on_the_results": {"doubts": ["CH3*, with the layer, moves an atom of the slab by about 1.76 Å, so it doesn't simply lie on the face as that was cut."]}, "run_times": ["a search for a fragment's layers with the learned potential PET-MAD (102 atoms): 4,499 s on 16 vCPUs (AMD EPYC).", "anneals by molecular dynamics, and relaxations with a learned potential, and not DFT (93 atoms): 82 s on one shared H100.", "relaxations with a learned potential, and not DFT, 2 runs (93 to 97 atoms): 1 to 4 s each on one shared H100.", "rev-vdW-DF2 relaxation of a slab in our DFT code, 9 runs (93 to 97 atoms): 61 to 226 s each on 16 vCPUs (AMD EPYC, Intel Xeon).", "rev-vdW-DF2 single point on a slab in our DFT code, with a search for lower electronic states, 3 runs (93 to 97 atoms): 38 to 228 s each on 16 vCPUs (AMD EPYC, Intel Xeon).", "a search for a fragment's poses with the learned potential PET-MAD (76 atoms): 107 s on 16 vCPUs (AMD EPYC).", "a search for a fragment's poses among spectators with the learned potential PET-MAD (97 atoms): 1,307 s on 16 vCPUs (Intel Xeon).", "r²SCAN+rVV10 single point on a slab in our DFT code, with a search for lower electronic states, 2 runs (93 to 97 atoms): 142 to 204 s each on 16 vCPUs (AMD EPYC, Intel Xeon).", "optB88-vdW single point on a slab in our DFT code, with a search for lower electronic states, 2 runs (93 to 97 atoms): 51 to 63 s each on 16 vCPUs (AMD EPYC).", "RPBE single point on a slab in our DFT code, with a search for lower electronic states, 2 runs (93 to 97 atoms): 39 to 49 s each on 16 vCPUs (AMD EPYC).", "rev-vdW-DF2 force constants of an adsorbate by finite differences in our DFT code (97 atoms): 456 s on 16 vCPUs (Intel Xeon)."]}